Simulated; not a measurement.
{"subject": "A step of wet etching: the Si–Si bond of SiF₃–Si(OH)₃, attacked in water by HF₂⁻, with 3 further water molecules", "context": "The cluster is a free molecule that stands for one site of silicon, with no lattice to hold it. The etchant is met in buffered and dilute HF. Clusters and etchants are crossed systematically, so this needn't be a workable etch, and one step's rate isn't a film's etch rate.", "cluster_smiles": "O[Si:2](O)(O)[Si:1](F)(F)F", "etchant_smiles": "[F-:3].F", "numbered_atoms": "1 is the centre, 2 leaves it, and 3 or an atom like it attacks. Protons on N, O, S and halogens are free to move, so the names are of the starting forms.", "total_charge": -1, "method": {"search": "A learned potential (OrbMol-v2), with a correction for the solvent that we fitted to DFT, searched at random for the complexes, intermediates and saddles, with protons passing directly or by way of the other molecules. It kept only paths on which the named etchant breaks the named bond, though a water may bind the centre too, and which leave the cluster's other bonds whole. So an attack by another of the molecules, on another bond or on a capping group may be faster. Most of that search ran on a quicker network that we taught to copy the potential, which then refined the lowest. All structures are closed shells, so no path by way of radicals, or of the solid's own electrons and holes, was searched.", "structures_and_vibrations": "B3LYP-D4 in PySCF, in a C-PCM continuum of water with SMD's radii (but at least 2 Å for metals), then converged the lowest candidates, followed each saddle downhill to both its ends by relaxations in short steps, and gave the vibrations, by differences of its forces. Its basis is def2-SVP on H to F, and def2-TZVP on heavier atoms without the main groups' f functions, with diffuse functions on N, chalcogens and halogens. Every structure, vibration and energy here is from DFT or beyond. ", "energies": "Final energies are single points by PySCF, in the def2-TZVPD basis with density fitting, in SMD's continuum of water at 25 °C, with SMD18's radii for Br and I and at least 2 Å for each metal. Elements past Kr have def2's scalar-relativistic core potentials, and there is no other relativity, no spin–orbit coupling and no counterpoise correction. The second continuum is C-PCM, with 1.2 times the van der Waals radii (1.32 Å for H, and at least 2.4 Å for metals) and no surface tensions. The values in a vacuum are on the same structures. There most ions with two or more negative charges don't bind their last electrons, which only the basis holds in. CCSD(T) is a composite estimate of its basis limit in a vacuum, with ωB97M-V's solvation energy added: Hartree–Fock in quadruple zeta, MP2's correlation extrapolated from triple and quadruple zeta (both by PySCF), and Psi4's DLPNO-CCSD(T) less its local MP2 in triple zeta, with its normal cut-offs, but for a tight one on pairs and looser ones on triples. The bases are jun-cc-pV(n+d)Z for H, B to F and Al to Cl, cc-pwCVnZ for the d block, and aug-cc-pwCVnZ less its highest diffuse shell for the heavier p block, with core potentials from Cu on. The d block's outer cores and the heavier p block's d shells are correlated, and other cores are frozen. On 14 small reactions of ours, the local approximation was 0.014 eV (0.6% of their mean size) from canonical CCSD(T) on average, and at most 0.04 eV (3%), and bound every complex a little too weakly.", "charges_and_bond_orders": "Charges, Wiberg's bond orders (both in intrinsic atomic orbitals) and frontier levels are ωB97M-V's in SMD. Atoms are numbered by their lines in that point's own structure, and angles are in degrees.", "free_energies": "A free energy adds to each method's energy the zero-point and thermal terms of a rigid rotor and harmonic oscillator, with Grimme's free-rotor entropy for soft modes, at 1 mol/L. Each state is the lowest arrangement that was found for it, with no symmetry number or entropy of conformers, so values are for one bond. Changes of conformer and of hydrogen bonds, the moves of protons away from an intermediate's centre or within the reactants' and products' complexes, and a metal's uptake of water are all taken to be fast.", "barriers_and_rates": "The barrier is the largest rise in free energy along the path, from the separate reactants, their complex, or any intermediate that is reached before that rise's top. B3LYP-D4, with estimated thermal terms, judges which minima off the path are so reached. But where such a minimum seemed deep enough to raise the barrier, and its way in lay within about 30 kJ/mol of that top, ωB97M-V at 25 °C settles it for all methods. Every method's barrier is along the path that is lowest by ωB97M-V, which needn't be its own lowest. Rates are Eyring's, with no tunnelling or recrossing. The continuum is that of pure water at 25 °C at every temperature, which is a rough stand-in for a hot or concentrated bath, and its own entropy is counted in the energy. Bringing molecules together costs a gas's entropy here, so a barrier from the separate reactants probably grows too fast with temperature, by roughly 15 kJ/mol in 100 K, and these rates give no reliable activation energy."}, "known_errors": "These calculations missed their check against measurements, in every method. On 31 measured rates of molecules in water, ωB97M-V's barriers are 13 kJ/mol (17%) off on average, which is over a hundredfold in rate. It orders 49 of 53 clearly different pairs of molecules' rates rightly, but its differences are about as far off as the measured ones are large. Against 19 etch rates of Si, Ge and their compounds, each taken as one site's barrier, it's 27 kJ/mol (30%) off, and orders only 16 of 21 clear pairs rightly, so it doesn't predict selectivities. Its 22 activation energies are 30 kJ/mol (51%) too low on average. No molecule tested an oxidation, fluoride's attack on Si, or any bond of Si or Ge but Si–O, and nothing tested HfO₂, ZrO₂, a low-k film or any III–V compound but AlN. For Si–Si and Si–H bonds, ωB97M-V's barriers are 4 kJ/mol (5%) off on average against five etch rates of silicon, in baths with no oxidant. In our own tests, three new searches in place of the one, with an earlier and less thorough way of following them up, moved 102 barriers by 4 kJ/mol (6%) on average, 13 of them by over 10, and by at most 26. Converging and vibrating the structures again in a triple-zeta basis on every atom moved 21 smaller cases' barriers by 1.2 kJ/mol (1.4%) on average, and by at most 4. The forces leave out the grid's response. Adding it, on a finer grid, moved 34 structures' free energies by 0.3 kJ/mol on average (0.4% of a typical barrier), and by at most 3.", "separate_reactants": {"about": "The zero of every level is the cluster alone at 1 mol/L, and the etchant together with its waters at 1 mol/L, each in the continuum. The etchant's waters are arranged as in a further search, for forms with fewer hydrogen bonds, whose softer vibrations lower the free energy. ", "cluster": {"centre": "Si5", "centre's_charge": 1.6, "centre's_neighbours": [{"atoms": "Si5–Si2", "group": "Si(O)(O)(O), which leaves", "length_ang": 2.335, "bond_order": 0.81, "charge": 1.54}, {"atoms": "Si5–F6", "group": "F", "length_ang": 1.603, "bond_order": 0.64, "charge": -0.58, "hydrogen_bonds_accepted": 0, "angle_from_the_leaving_atom": 114}, {"atoms": "Si5–F7", "group": "F", "length_ang": 1.602, "bond_order": 0.64, "charge": -0.58, "hydrogen_bonds_accepted": 0, "angle_from_the_leaving_atom": 113}, {"atoms": "Si5–F8", "group": "F", "length_ang": 1.603, "bond_order": 0.64, "charge": -0.58, "hydrogen_bonds_accepted": 0, "angle_from_the_leaving_atom": 114}], "highest_filled_eV": -11.007, "lowest_empty_eV": 0.698}, "etchant_with_its_waters": {"molecules": "HF₂⁻ + 3 H₂O", "highest_filled_eV": -11.33, "imaginary_modes_counted_as_real_per_cm": ["52i"]}}, "mechanism": "associative: the centre takes a new group, and the bond breaks afterwards", "lowest_path_found": [{"point": "the reactants' complex", "molecules": "Si₂H₃O₃F₃ + HF₂⁻ + 3 H₂O", "free_energy_at_25_C_kJ_per_mol": {"ωB97M-V": 12.0, "PBE0-D3(BJ)": 4.4, "r²SCAN-D4": -1.7, "LC-ωPBE-D3(BJ)": 14.6, "ωB97M-V in C-PCM": 5.0}, "energy_without_thermal_terms_by_ωB97M-V_kJ_per_mol": -62.2, "centre": "Si5", "centre's_charge": 1.54, "centre's_neighbours": [{"atoms": "Si5–Si2", "group": "Si(O)(O)(O), which leaves", "length_ang": 2.345, "bond_order": 0.79, "charge": 1.54}, {"atoms": "Si5–F6", "group": "F", "length_ang": 1.607, "bond_order": 0.63, "charge": -0.58, "hydrogen_bonds_accepted": 0, "angle_from_the_leaving_atom": 115}, {"atoms": "Si5–F7", "group": "F", "length_ang": 1.611, "bond_order": 0.63, "charge": -0.58, "hydrogen_bonds_accepted": 0, "angle_from_the_leaving_atom": 112}, {"atoms": "Si5–F8", "group": "F", "length_ang": 1.607, "bond_order": 0.64, "charge": -0.58, "hydrogen_bonds_accepted": 0, "angle_from_the_leaving_atom": 116}]}, {"point": "saddle 1", "what": "Between the two ends of its descents, Si5–F9 forms.", "unstable_mode_per_cm": "144i", "that_mode_mostly_changes": ["Si5–F9"], "free_energy_at_25_C_kJ_per_mol": {"ωB97M-V": 8.8, "PBE0-D3(BJ)": 12.0, "r²SCAN-D4": 2.1, "LC-ωPBE-D3(BJ)": 19.0, "ωB97M-V in C-PCM": 6.1}, "energy_without_thermal_terms_by_ωB97M-V_kJ_per_mol": -69.7, "note": "By ωB97M-V, with the thermal terms, it lies under a neighbouring minimum, and so is no barrier from that side.", "centre": "Si5", "centre's_charge": 1.52, "centre's_neighbours": [{"atoms": "Si5–Si2", "group": "Si(O)(O)(O), which leaves", "length_ang": 2.349, "bond_order": 0.79, "charge": 1.52}, {"atoms": "Si5–F6", "group": "F", "length_ang": 1.614, "bond_order": 0.63, "charge": -0.58, "hydrogen_bonds_accepted": 0, "angle_from_the_leaving_atom": 121}, {"atoms": "Si5–F7", "group": "F", "length_ang": 1.615, "bond_order": 0.62, "charge": -0.58, "hydrogen_bonds_accepted": 0, "angle_from_the_leaving_atom": 122}, {"atoms": "Si5–F8", "group": "F", "length_ang": 1.651, "bond_order": 0.56, "charge": -0.6, "hydrogen_bonds_accepted": 1, "angle_from_the_leaving_atom": 103}, {"atoms": "Si5–F9", "group": "F", "length_ang": 2.283, "bond_order": 0.18, "charge": -0.59, "hydrogen_bonds_accepted": 3, "angle_from_the_leaving_atom": 82}]}, {"point": "intermediate 1", "what": "an adduct", "molecules": "Si₂H₃O₃F₄⁻ + F⁻ + H₃O⁺ + 2 H₂O", "free_energy_at_25_C_kJ_per_mol": {"ωB97M-V": -12.7, "PBE0-D3(BJ)": -13.9, "r²SCAN-D4": -26.1, "LC-ωPBE-D3(BJ)": -7.7, "ωB97M-V in C-PCM": -9.7}, "energy_without_thermal_terms_by_ωB97M-V_kJ_per_mol": -101.4, "centre": "Si5", "centre's_charge": 1.59, "centre's_neighbours": [{"atoms": "Si5–Si2", "group": "Si(O)(O)(O), which leaves", "length_ang": 2.342, "bond_order": 0.81, "charge": 1.44}, {"atoms": "Si5–F6", "group": "F", "length_ang": 1.642, "bond_order": 0.59, "charge": -0.6, "hydrogen_bonds_accepted": 0, "angle_from_the_leaving_atom": 124}, {"atoms": "Si5–F7", "group": "F", "length_ang": 1.64, "bond_order": 0.59, "charge": -0.6, "hydrogen_bonds_accepted": 0, "angle_from_the_leaving_atom": 123}, {"atoms": "Si5–F8", "group": "F", "length_ang": 1.76, "bond_order": 0.44, "charge": -0.62, "hydrogen_bonds_accepted": 1, "angle_from_the_leaving_atom": 92}, {"atoms": "Si5–F9", "group": "F", "length_ang": 1.715, "bond_order": 0.49, "charge": -0.65, "hydrogen_bonds_accepted": 0, "angle_from_the_leaving_atom": 90}], "imaginary_modes_counted_as_real_per_cm": ["41i"]}, {"point": "saddle 2", "what": "Between the two ends of its descents, Si5–F9 forms and H23 moves from F9 to O13.", "unstable_mode_per_cm": "133i", "that_mode_mostly_changes": ["Si5–F9", "O13–H23", "F9–H23"], "free_energy_at_25_C_kJ_per_mol": {"ωB97M-V": 3.3, "PBE0-D3(BJ)": 11.2, "r²SCAN-D4": -3.7, "LC-ωPBE-D3(BJ)": 13.3, "ωB97M-V in C-PCM": 5.4}, "energy_without_thermal_terms_by_ωB97M-V_kJ_per_mol": -75.3, "centre": "Si5", "centre's_charge": 1.6, "centre's_neighbours": [{"atoms": "Si5–Si2", "group": "Si(O)(O)(O), which leaves", "length_ang": 2.345, "bond_order": 0.8, "charge": 1.41}, {"atoms": "Si5–F6", "group": "F", "length_ang": 1.744, "bond_order": 0.45, "charge": -0.62, "hydrogen_bonds_accepted": 1, "angle_from_the_leaving_atom": 89}, {"atoms": "Si5–F7", "group": "F", "length_ang": 1.66, "bond_order": 0.54, "charge": -0.63, "hydrogen_bonds_accepted": 0, "angle_from_the_leaving_atom": 103}, {"atoms": "Si5–F8", "group": "F", "length_ang": 1.703, "bond_order": 0.49, "charge": -0.65, "hydrogen_bonds_accepted": 0, "angle_from_the_leaving_atom": 90}, {"atoms": "Si5–F9", "group": "FH", "length_ang": 2.391, "bond_order": 0.14, "charge": -0.58, "hydrogen_bonds_accepted": 0, "angle_from_the_leaving_atom": 79}, {"atoms": "Si5–F10", "group": "F", "length_ang": 1.659, "bond_order": 0.57, "charge": -0.62, "hydrogen_bonds_accepted": 0, "angle_from_the_leaving_atom": 158}], "other_changing_bonds": [{"atoms": "F9–H23", "length_ang": 1.11, "bond_order": 0.44}, {"atoms": "O13–H23", "length_ang": 1.244, "bond_order": 0.39}]}, {"point": "intermediate 2", "what": "an adduct", "molecules": "Si₂H₃O₃F₅²⁻ + H₃O⁺ + 2 H₂O", "free_energy_at_25_C_kJ_per_mol": {"ωB97M-V": -6.9, "PBE0-D3(BJ)": 1.4, "r²SCAN-D4": -13.8, "LC-ωPBE-D3(BJ)": 3.9, "ωB97M-V in C-PCM": -2.2}, "energy_without_thermal_terms_by_ωB97M-V_kJ_per_mol": -103.5, "centre": "Si5", "centre's_charge": 1.66, "centre's_neighbours": [{"atoms": "Si5–Si2", "group": "Si(O)(O)(O), which leaves", "length_ang": 2.388, "bond_order": 0.76, "charge": 1.31}, {"atoms": "Si5–F6", "group": "F", "length_ang": 1.698, "bond_order": 0.52, "charge": -0.65, "hydrogen_bonds_accepted": 0, "angle_from_the_leaving_atom": 177}, {"atoms": "Si5–F7", "group": "F", "length_ang": 1.725, "bond_order": 0.47, "charge": -0.66, "hydrogen_bonds_accepted": 0, "angle_from_the_leaving_atom": 87}, {"atoms": "Si5–F8", "group": "F", "length_ang": 1.783, "bond_order": 0.41, "charge": -0.61, "hydrogen_bonds_accepted": 1, "angle_from_the_leaving_atom": 92}, {"atoms": "Si5–F9", "group": "F", "length_ang": 1.744, "bond_order": 0.45, "charge": -0.63, "hydrogen_bonds_accepted": 1, "angle_from_the_leaving_atom": 94}, {"atoms": "Si5–F10", "group": "F", "length_ang": 1.723, "bond_order": 0.47, "charge": -0.66, "hydrogen_bonds_accepted": 0, "angle_from_the_leaving_atom": 89}]}, {"point": "saddle 3", "what": "Between the two ends of its descents, Si5–Si2 breaks.", "unstable_mode_per_cm": "46i", "that_mode_mostly_changes": ["Si2–Si5"], "free_energy_at_25_C_kJ_per_mol": {"ωB97M-V": 36.1, "PBE0-D3(BJ)": 58.5, "r²SCAN-D4": 48.1, "LC-ωPBE-D3(BJ)": 73.4, "ωB97M-V in C-PCM": 34.0}, "energy_without_thermal_terms_by_ωB97M-V_kJ_per_mol": -48.1, "centre": "Si5", "centre's_charge": 2.07, "centre's_neighbours": [{"atoms": "Si5–Si2", "group": "Si(O)(O)(O), which leaves", "length_ang": 3.663, "bond_order": 0.07, "charge": 0.87}, {"atoms": "Si5–F6", "group": "F", "length_ang": 1.622, "bond_order": 0.6, "charge": -0.6, "hydrogen_bonds_accepted": 0, "angle_from_the_leaving_atom": 170}, {"atoms": "Si5–F7", "group": "F", "length_ang": 1.665, "bond_order": 0.56, "charge": -0.63, "hydrogen_bonds_accepted": 0, "angle_from_the_leaving_atom": 83}, {"atoms": "Si5–F8", "group": "F", "length_ang": 1.642, "bond_order": 0.59, "charge": -0.61, "hydrogen_bonds_accepted": 0, "angle_from_the_leaving_atom": 83}, {"atoms": "Si5–F9", "group": "F", "length_ang": 1.688, "bond_order": 0.52, "charge": -0.6, "hydrogen_bonds_accepted": 1, "angle_from_the_leaving_atom": 84}, {"atoms": "Si5–F10", "group": "F", "length_ang": 1.655, "bond_order": 0.56, "charge": -0.6, "hydrogen_bonds_accepted": 1, "angle_from_the_leaving_atom": 63}], "other_imaginary_modes_counted_as_real_per_cm": ["14i"]}, {"point": "intermediate 3", "what": "an intermediate with the bond broken and a new group on the centre", "molecules": "SiF₅⁻ + SiH₄O₃ + 3 H₂O", "free_energy_at_25_C_kJ_per_mol": {"ωB97M-V": 25.3, "PBE0-D3(BJ)": 46.3, "r²SCAN-D4": 33.7, "LC-ωPBE-D3(BJ)": 65.4, "ωB97M-V in C-PCM": 25.8}, "energy_without_thermal_terms_by_ωB97M-V_kJ_per_mol": -64.1, "centre": "Si5", "centre's_charge": 2.1, "centre's_neighbours": [{"atoms": "Si5–Si2", "group": "Si(O)(O)(O), which leaves", "length_ang": 5.036, "bond_order": 0, "charge": 0.84}, {"atoms": "Si5–F6", "group": "F", "length_ang": 1.621, "bond_order": 0.61, "charge": -0.59, "hydrogen_bonds_accepted": 0, "angle_from_the_leaving_atom": 160}, {"atoms": "Si5–F7", "group": "F", "length_ang": 1.631, "bond_order": 0.6, "charge": -0.59, "hydrogen_bonds_accepted": 1, "angle_from_the_leaving_atom": 81}, {"atoms": "Si5–F8", "group": "F", "length_ang": 1.68, "bond_order": 0.54, "charge": -0.61, "hydrogen_bonds_accepted": 1, "angle_from_the_leaving_atom": 91}, {"atoms": "Si5–F9", "group": "F", "length_ang": 1.63, "bond_order": 0.6, "charge": -0.59, "hydrogen_bonds_accepted": 1, "angle_from_the_leaving_atom": 41}, {"atoms": "Si5–F10", "group": "F", "length_ang": 1.691, "bond_order": 0.52, "charge": -0.61, "hydrogen_bonds_accepted": 1, "angle_from_the_leaving_atom": 88}]}, {"point": "saddle 4", "what": "Between the two ends of its descents, H21 moves from O12 to O13 and H22 moves from O13 to Si2.", "unstable_mode_per_cm": "482i", "that_mode_mostly_changes": ["O13–H21", "O12–H21"], "free_energy_at_25_C_kJ_per_mol": {"ωB97M-V": 34.3, "PBE0-D3(BJ)": 40.2, "r²SCAN-D4": 24.4, "LC-ωPBE-D3(BJ)": 60.8, "ωB97M-V in C-PCM": 39.1}, "energy_without_thermal_terms_by_ωB97M-V_kJ_per_mol": -39.3, "centre": "Si5", "centre's_charge": 2.1, "centre's_neighbours": [{"atoms": "Si5–Si2", "group": "Si(O)(O)(O), which leaves", "length_ang": 4.572, "bond_order": 0, "charge": 1.0}, {"atoms": "Si5–F6", "group": "F", "length_ang": 1.7, "bond_order": 0.51, "charge": -0.61, "hydrogen_bonds_accepted": 1, "angle_from_the_leaving_atom": 99}, {"atoms": "Si5–F7", "group": "F", "length_ang": 1.667, "bond_order": 0.55, "charge": -0.63, "hydrogen_bonds_accepted": 0, "angle_from_the_leaving_atom": 80}, {"atoms": "Si5–F8", "group": "F", "length_ang": 1.624, "bond_order": 0.61, "charge": -0.6, "hydrogen_bonds_accepted": 0, "angle_from_the_leaving_atom": 161}, {"atoms": "Si5–F9", "group": "F", "length_ang": 1.634, "bond_order": 0.59, "charge": -0.58, "hydrogen_bonds_accepted": 1, "angle_from_the_leaving_atom": 44}, {"atoms": "Si5–F10", "group": "F", "length_ang": 1.631, "bond_order": 0.6, "charge": -0.59, "hydrogen_bonds_accepted": 0, "angle_from_the_leaving_atom": 77}], "other_changing_bonds": [{"atoms": "Si2–H22", "length_ang": 2.111, "bond_order": 0.31}, {"atoms": "O12–H21", "length_ang": 1.155, "bond_order": 0.47}, {"atoms": "O13–H21", "length_ang": 1.278, "bond_order": 0.36}, {"atoms": "O13–H22", "length_ang": 1.065, "bond_order": 0.56}]}, {"point": "the products' complex", "molecules": "SiH₂OF₅⁻ + SiH₄O₃ + 2 H₂O", "free_energy_at_25_C_kJ_per_mol": {"ωB97M-V": -181.0, "PBE0-D3(BJ)": -152.4, "r²SCAN-D4": -181.5, "LC-ωPBE-D3(BJ)": -157.6, "ωB97M-V in C-PCM": -181.3}, "energy_without_thermal_terms_by_ωB97M-V_kJ_per_mol": -279.3, "centre": "Si5", "centre's_charge": 2.01, "centre's_neighbours": [{"atoms": "Si5–Si2", "group": "SiH(O)(O)(O), which leaves", "length_ang": 4.469, "bond_order": 0, "charge": 1.67}, {"atoms": "Si5–F6", "group": "F", "length_ang": 1.716, "bond_order": 0.48, "charge": -0.62, "hydrogen_bonds_accepted": 1}, {"atoms": "Si5–F7", "group": "F", "length_ang": 1.682, "bond_order": 0.52, "charge": -0.65, "hydrogen_bonds_accepted": 0}, {"atoms": "Si5–F8", "group": "F", "length_ang": 1.677, "bond_order": 0.54, "charge": -0.64, "hydrogen_bonds_accepted": 0}, {"atoms": "Si5–F9", "group": "F", "length_ang": 1.718, "bond_order": 0.48, "charge": -0.61, "hydrogen_bonds_accepted": 1}, {"atoms": "Si5–F10", "group": "F", "length_ang": 1.682, "bond_order": 0.52, "charge": -0.65, "hydrogen_bonds_accepted": 0}, {"atoms": "Si5–O12", "group": "OH₂", "length_ang": 1.877, "bond_order": 0.41, "charge": -0.71, "hydrogen_bonds_accepted": 0}]}], "barrier": {"at_25_C_kJ_per_mol": {"ωB97M-V": 48.9, "PBE0-D3(BJ)": 72.4, "r²SCAN-D4": 74.2, "LC-ωPBE-D3(BJ)": 81.1, "ωB97M-V in C-PCM": 48.8}, "range_over_the_methods_kJ_per_mol": 32.3, "that_range_as_percent_of_ωB97M-V's_barrier": 66, "by_ωB97M-V_it_runs": "from intermediate 1 to saddle 3", "its_parts_by_ωB97M-V_kJ_per_mol": {"energy_in_a_vacuum": 86.3, "the_continuum": -33.0, "zero_point_energy": -0.4, "thermal_enthalpy": 1.9, "minus_T_times_entropy": -5.9}, "the_same_rise_by_the_structures'_B3LYP-D4_kJ_per_mol": 77.8}, "rates": [{"celsius": 25, "barrier_by_ωB97M-V_kJ_per_mol": 48.9, "log10_of_the_rate_per_second_with_1_mol_per_L_of_etchant": {"ωB97M-V": 4.2, "PBE0-D3(BJ)": 0.1, "r²SCAN-D4": -0.2, "LC-ωPBE-D3(BJ)": -1.4, "ωB97M-V in C-PCM": 4.2}, "log10_of_the_dilute_rate_constant_from_the_separate_reactants_by_ωB97M-V_L_per_mol_s": 6.5}, {"celsius": 80, "barrier_by_ωB97M-V_kJ_per_mol": 49.0, "log10_of_the_rate_per_second_with_1_mol_per_L_of_etchant": {"ωB97M-V": 5.6, "PBE0-D3(BJ)": 2.3, "r²SCAN-D4": 2.0, "LC-ωPBE-D3(BJ)": 0.1, "ωB97M-V in C-PCM": 5.1}}], "net_reaction": {"about": "That bond's reaction with the neutral reagent, between separate molecules in the continuum with no explicit water, each at 1 mol/L but for water, which is pure. Against eight measured equilibria, ωB97M-V's net reactions are 28 kJ/mol (109%) too favourable for the four in which HF replaces a borate's OH, and 6 (47%) off on average for the rest. Against the NBS tables (Wagman et al., J. Phys. Chem. Ref. Data 11, Suppl. 2, 1982), ωB97M-V in SMD hydrates a lone HF 14 kJ/mol (43%) too weakly, and a water 4 kJ/mol (16%) too strongly, which by itself makes the side with HF too high.", "smiles": "F + O[Si](O)(O)[Si](F)(F)F >> F[Si](F)(F)F + O[SiH](O)O", "free_energy_at_25_C_kJ_per_mol": {"ωB97M-V": -147.0, "PBE0-D3(BJ)": -128.7, "r²SCAN-D4": -146.6, "LC-ωPBE-D3(BJ)": -130.8, "CCSD(T)": -150.7, "ωB97M-V in C-PCM": -148.3}, "energy_without_thermal_terms_by_ωB97M-V_kJ_per_mol": -138.2}, "other_saddles_or_held_points": {"about": "These are the structures' own B3LYP-D4 energies, with no thermal terms, above the reactants' complex. None is on the paths above.", "list": [{"between": ["an intermediate with the bond broken and a new group on the centre", "an intermediate with the bond broken and a new group on the centre"], "is_a_saddle": true, "energy_kJ_per_mol": 38.8, "changing_bonds_ang": ["O–H 1.50", "O–H 1.17", "O–H 1.04", "O–H 1.25"]}, {"between": ["the products' complex", "an intermediate with the bond broken and a new group on the centre"], "is_a_saddle": true, "energy_kJ_per_mol": 53.6, "changing_bonds_ang": ["Si–H 2.14", "O–H 1.06", "O–H 1.23", "O–H 1.43", "O–H 1.19", "O–H 1.05"]}, {"between": ["intermediate 3", "an intermediate with the bond broken and a new group on the centre"], "is_a_saddle": true, "energy_kJ_per_mol": 53.9, "changing_bonds_ang": ["Si–O 3.06"]}, {"between": ["the products' complex", "intermediate 2"], "is_a_saddle": true, "energy_kJ_per_mol": 72.6, "changing_bonds_ang": ["Si–Si 3.17", "Si–H 2.15", "O–H 1.05"]}]}, "starts_in_the_search": 7691, "series": ["SiF₃ bound to a substituted Si, in which what changes is the group that leaves", "SiF₃–Si(OH)₃ with each etchant"], "structures_ang": {"the separate cluster": ["O 1.363 -0.586 1.087", "Si 0.091 0.315 0.614", "O -1.207 0.254 1.600", "O 0.373 1.918 0.498", "Si -0.400 -0.591 -1.482", "F 0.739 -0.324 -2.577", "F -1.744 0.005 -2.119", "F -0.609 -2.180 -1.470", "H 1.799 -0.452 1.944", "H -1.542 -0.602 1.909", "H 1.137 2.242 -0.004"], "the reactants' complex": ["O 0.840 0.837 -0.455", "Si -0.759 0.599 -0.713", "O -1.718 1.827 -0.252", "O -1.013 0.329 -2.292", "Si -1.315 -1.314 0.524", "F -0.612 -1.411 1.966", "F -0.850 -2.664 -0.224", "F -2.878 -1.553 0.809", "F -2.305 1.397 2.202", "F -0.450 1.643 3.518", "O 0.575 -1.475 -3.433", "O 2.454 -1.215 -1.455", "O 1.700 1.423 1.958", "H 1.167 1.085 0.467", "H -2.007 1.789 0.705", "H -0.444 -0.348 -2.763", "H -1.347 1.522 2.894", "H 0.170 -2.356 -3.414", "H 1.300 -1.508 -2.759", "H 2.445 -1.934 -0.805", "H 1.965 -0.478 -1.023", "H 2.159 2.277 1.981", "H 0.925 1.528 2.562"], "saddle 1": ["O 0.295 0.688 1.924", "Si 1.012 -0.288 0.824", "O 0.696 -1.877 1.019", "O 2.629 -0.182 1.025", "Si 0.424 0.440 -1.331", "F 0.094 -0.614 -2.508", "F -0.424 1.795 -1.565", "F 1.860 0.994 -1.931", "F -1.642 -0.249 -0.648", "F -3.307 0.047 -2.356", "O 3.791 2.051 0.010", "O -1.825 -2.655 0.464", "O -2.365 0.997 1.600", "H -0.691 0.817 1.901", "H -0.219 -2.230 0.862", "H 3.098 0.640 0.729", "H -2.618 -0.070 -1.660", "H 3.417 1.977 -0.885", "H 4.750 1.980 -0.115", "H -1.918 -1.830 -0.066", "H -1.862 -3.379 -0.181", "H -2.906 0.414 2.154", "H -2.290 0.534 0.734"], "intermediate 1": ["O 1.267 1.686 -0.238", "Si 0.847 0.430 -1.213", "O -0.804 0.284 -1.228", "O 1.431 0.914 -2.684", "Si 1.714 -1.669 -0.643", "F 0.797 -2.966 -0.224", "F 3.321 -1.990 -0.591", "F 1.786 -1.237 1.061", "F 1.649 -2.147 -2.288", "F -0.305 1.894 1.916", "O -2.041 -1.344 0.634", "O -0.357 -0.430 2.386", "O -2.167 2.233 0.016", "H 0.752 1.805 0.598", "H -1.341 1.060 -0.903", "H 1.554 0.218 -3.348", "H -0.347 0.671 2.198", "H -1.889 -2.287 0.468", "H -1.649 -0.877 -0.142", "H 0.499 -0.772 2.021", "H -1.066 -0.825 1.768", "H -1.551 2.223 0.788", "H -2.100 3.127 -0.352"], "saddle 2": ["O -0.682 -3.038 -1.092", "Si -0.068 -1.704 -0.298", "O -1.343 -0.777 0.261", "O 0.484 -2.328 1.134", "Si 1.429 -0.520 -1.661", "F 0.203 0.693 -1.919", "F 1.206 -1.203 -3.157", "F 2.689 -1.567 -1.196", "F 1.834 0.514 0.457", "F 2.556 0.627 -2.068", "O -1.246 0.274 2.802", "O -0.947 2.797 -0.643", "O 0.367 2.002 1.542", "H -0.824 -2.957 -2.047", "H -1.540 0.017 -0.259", "H 1.189 -2.990 1.083", "H -1.396 -0.208 1.954", "H -0.249 1.438 2.091", "H -2.116 0.620 3.057", "H -1.906 2.655 -0.626", "H -0.588 2.064 -1.189", "H -0.195 2.376 0.806", "H 1.143 1.215 0.969"], "intermediate 2": ["O 0.595 -1.499 1.343", "Si -0.262 -1.410 -0.113", "O -0.585 -3.026 -0.427", "O -1.693 -0.706 0.423", "Si 0.791 -0.351 -1.977", "F 1.599 0.344 -3.299", "F 2.125 -1.416 -1.727", "F 1.595 0.849 -0.932", "F -0.512 0.783 -2.224", "F 0.027 -1.485 -3.024", "O 0.703 0.748 2.849", "O 0.514 2.306 0.841", "O -1.797 1.963 -0.160", "H 1.446 -1.963 1.316", "H -0.686 -3.232 -1.369", "H -2.151 -1.125 1.170", "H -1.449 1.744 -1.052", "H -0.072 0.774 3.432", "H 0.656 -0.126 2.379", "H 1.015 1.781 0.140", "H 0.567 1.730 1.700", "H -1.959 1.058 0.202", "H -0.469 2.259 0.507"], "saddle 3": ["O -0.192 0.507 1.343", "Si -1.173 -0.648 0.510", "O -0.962 0.106 -1.224", "O -2.675 0.091 0.786", "Si 1.703 -2.884 0.904", "F 3.132 -3.629 1.082", "F 1.364 -2.717 2.526", "F 0.552 -4.052 0.810", "F 1.738 -2.864 -0.784", "F 2.018 -1.260 0.852", "O -1.357 2.684 -1.435", "O 1.242 -0.702 -2.419", "O -0.566 3.169 1.107", "H 0.732 0.213 1.414", "H -0.114 -0.152 -1.706", "H -2.707 1.062 0.830", "H 1.961 -0.056 -2.341", "H -2.300 2.877 -1.556", "H -1.143 2.980 -0.510", "H -1.114 1.104 -1.340", "H 1.520 -1.460 -1.862", "H -1.253 3.427 1.740", "H -0.406 2.202 1.274"], "intermediate 3": ["O 0.464 -0.777 1.984", "Si -0.674 -2.028 1.644", "O -1.408 -1.248 0.078", "O -1.857 -1.356 2.681", "Si 1.849 1.089 -1.403", "F 3.088 1.800 -2.170", "F 0.329 1.510 -1.816", "F 1.857 2.280 -0.218", "F 2.168 -0.039 -0.269", "F 1.803 -0.134 -2.570", "O -1.925 1.315 0.040", "O -0.291 -1.932 -2.217", "O -0.041 1.897 1.909", "H 1.259 -0.805 1.428", "H -1.623 -0.252 0.062", "H -2.581 -1.962 2.895", "H 0.057 -2.836 -2.164", "H -1.310 1.626 0.757", "H -1.482 1.598 -0.777", "H -0.973 -1.498 -0.795", "H 0.488 -1.370 -2.405", "H 0.664 2.193 1.306", "H 0.139 0.928 2.023"], "saddle 4": ["O -2.837 -2.591 -0.542", "Si -1.522 -1.500 -0.390", "O -1.176 -1.954 1.227", "O -0.259 -2.307 -1.269", "Si 0.606 1.505 2.320", "F 1.700 2.158 1.195", "F -0.474 0.847 3.407", "F 1.498 2.122 3.528", "F 0.943 0.016 1.738", "F -0.582 2.400 1.651", "O 1.904 -0.850 -1.881", "O 1.222 1.602 -1.412", "O -1.199 1.552 -1.177", "H -3.367 -2.453 -1.341", "H -0.474 -1.409 1.615", "H -0.079 -3.230 -1.019", "H 1.543 1.839 -0.512", "H 2.634 -1.136 -1.309", "H 1.130 -1.431 -1.634", "H 1.519 0.639 -1.583", "H 0.070 1.591 -1.324", "H -1.412 0.539 -0.925", "H -1.386 2.052 -0.363"], "the products' complex": ["O -0.897 0.984 2.330", "Si -2.037 0.440 1.283", "O -1.847 1.212 -0.166", "O -1.965 -1.183 1.065", "Si 2.002 -1.183 0.275", "F 1.412 -0.104 1.473", "F 3.423 -0.286 0.191", "F 2.612 -2.219 1.445", "F 0.479 -1.977 0.287", "F 2.494 -2.181 -0.987", "O -1.095 -0.492 -2.176", "O 1.300 -0.025 -1.025", "O 0.628 2.454 -0.464", "H 0.019 0.689 2.127", "H -1.695 0.639 -0.957", "H -1.097 -1.555 0.787", "H -1.495 -1.375 -2.115", "H -1.166 -0.238 -3.110", "H -3.344 0.773 1.864", "H 0.456 -0.311 -1.466", "H 1.150 0.934 -0.755", "H -0.306 2.204 -0.281", "H 0.967 2.801 0.376"]}, "run_times": ["search by a learned potential (OrbMol-v2) plus a model of solvation, 3 runs (11 to 23 atoms): 85 to 1,327 s each on 16 vCPUs (AMD EPYC, Intel Xeon).", "convergence of saddles, with the descents to their ends, by B3LYP-D4 in C-PCM water, in PySCF, 9 runs (23 atoms): 307 to 874 s each on 8 vCPUs (AMD EPYC, Intel Xeon).", "relaxation of the lowest candidates by B3LYP-D4 in C-PCM water, in PySCF, 7 runs (23 atoms): 62 to 576 s each on 8 vCPUs (AMD EPYC, Intel Xeon).", "vibrations by B3LYP-D4 in C-PCM water, in PySCF, 9 runs (23 atoms): 593 to 886 s each on 16 vCPUs (AMD EPYC, Intel Xeon).", "def2-TZVPD single points in PySCF, in four functionals in SMD water, and in ωB97M-V also in C-PCM and a vacuum, 17 runs (2 to 23 atoms): 11 to 1,637 s each on 4 vCPUs (AMD EPYC, Intel Xeon).", "relaxation of the lowest candidates by B3LYP-D4 in C-PCM water, in PySCF, 5 runs (2 to 12 atoms): 12 to 205 s each on 4 vCPUs (AMD EPYC, Intel Xeon).", "vibrations by B3LYP-D4 in C-PCM water, in PySCF, 5 runs (2 to 12 atoms): 7 to 321 s each on 4 vCPUs (AMD EPYC, Intel Xeon).", "search by a learned potential (OrbMol-v2) plus a model of solvation, 3 runs (2 to 8 atoms): 11 to 155 s each on 4 vCPUs (AMD EPYC, Intel Xeon)."]}